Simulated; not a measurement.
{"formula": "Ba2Ag2Zn", "space_group": "C2/m", "property": "electric field gradients and quadrupole couplings", "method": {"name": "r²SCAN", "program": "dft", "known_error": "In our tests on 74 crystals, 83 quadrupole couplings of various elements lay typically 10% from the measured ones, and within 25% four times in five, though small ones can be far off."}, "notes": ["The gradients are for atoms at rest. Vzz is the tensor's principal value of largest size. A coupling is the size of eQVzz/h, for the isotope's tabulated quadrupole moment Q (Stone, IAEA, INDC(NDS)-0833, 2021). A site's number counts its element's sites in the structure's order."], "caution": "Some of these results are doubtful; see the notes after them.", "values": {"sites": {"Ba1": {"Vzz_1e21_V_per_m2": 3.75, "asymmetry": 0.54, "isotope": "137Ba", "quadrupole_coupling_size_MHz": 21.4, "highest_NQR_line_MHz": 11.2}, "Ba2": {"Vzz_1e21_V_per_m2": -2.76, "asymmetry": 0.02, "isotope": "137Ba", "quadrupole_coupling_size_MHz": 15.7, "highest_NQR_line_MHz": 7.87}, "Ag1": {"Vzz_1e21_V_per_m2": 8.35, "asymmetry": 0.05}, "Ag2": {"Vzz_1e21_V_per_m2": -5.8, "asymmetry": 0.82}, "Zn": {"Vzz_1e21_V_per_m2": 4.92, "asymmetry": 0.17, "Vzz_axis": "at 88° to its shortest bond (to Ag)", "isotope": "67Zn", "quadrupole_coupling_size_MHz": 14.5, "highest_NQR_line_MHz": 4.33}}}, "structure": {"cell": {"a": 12.309, "b": 4.709, "c": 12.374, "beta": 116.97}, "sites": [["Ba", "4i", 0.0919, 0, 0.3923], ["Ba", "4i", 0.3034, 0, 0.8561], ["Ag", "4i", 0.049, 0, 0.9148], ["Ag", "4i", 0.3873, 0, 0.3806], ["Zn", "4i", 0.4223, 0, 0.1749]], "relaxed_in": "r²SCAN", "starting_structure": "a calculated one from the Alexandria database"}, "ground_state": {"method": "r²SCAN", "program": "dft", "energy_above_hull_meV_per_atom": 18, "magnetic_order": "none"}, "notes_on_the_results": {"notes": ["At Ba1, Ba2, Ag1 and Ag2, a coarser mesh of k-points may change the gradient by up to a quarter, or by 0.04 × 10²¹ V/m² where it is small.", "Where the asymmetry is near 1, Vzz's sign and axis say little."]}, "run_times": {"this_property": ["r²SCAN single point with electric field gradients, 2 runs (10 atoms): 27 s (588 k-points) and 61 s (1,512 k-points) on 16 vCPUs (AMD EPYC)."]}}